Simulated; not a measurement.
{"formula": "Ca2Cu4AgGe3", "space_group": "P-4m2", "property": "orbital make-up of the electronic states", "method": {"name": "r²SCAN, with Löwdin's projections of the states", "program": "our DFT code", "known_error": "In our tests on 61 crystals, our DFT code and VASP agreed within 0.05 eV on a centre and 1 point on a share nine times in ten, but another choice of orbitals often changes a share by 10 to 60% of itself, and typically moves a centre by 0.1 eV, or by 0.3 for an early metal's d and 0.7 for a metal's p."}, "notes": ["Our DFT code projects the states on free atoms' orbitals, made orthogonal by Löwdin's method, and our own script averages over energy, so counts and shares are approximate.", "A shell's centre is the mean energy of the middle 80% of its filled states, over all its element's atoms, and its marks are the means around their 10% and 90% points. Its count includes its share of the bonds, so a formally empty shell has one too.", "Energies are from the Fermi level, and states are counted down to −12 eV, or −17 for Ge 4s and Ge 4p. A shell may have gaps between its marks, so its centre is a mean and needn't be a level. Weight in a distant band can pull a mark far out, and the centre too.", "Densities of states are of both spins, and are converged to about 5%, except beside narrow peaks and in dips. Those at the Fermi level are averaged over about 0.1 eV, so beside a steep edge they take in its tail.", "The rest of the states lies in shells that aren't named, such as most elements' outer s, or in no orbital, as between the atoms. Most metals' empty p shells aren't projected on, so their neighbours' counts and shares take in part of that weight.", "The empty d shell of Ca is projected on for the shares, and not for the counts.", "The d shell of Ca is wide enough to take in part of the neighbours' states, so its weight at the Fermi level can be too high."], "values": {"filled_shells": {"Cu 3d": {"electrons_per_atom": 9.7, "centre_eV": -3.26, "lower_mark_eV": -4.3, "upper_mark_eV": -2.3}, "Ag 4d": {"electrons_per_atom": 9.8, "centre_eV": -5.3, "lower_mark_eV": -5.9, "upper_mark_eV": -3.2}, "Ge 4s": {"electrons_per_atom": 1.6, "centre_eV": -8.69, "lower_mark_eV": -10.1, "upper_mark_eV": -2.8}, "Ge 4p": {"electrons_per_atom": 3.7, "centre_eV": -2.84, "lower_mark_eV": -5.4, "upper_mark_eV": -0.5}}, "states_at_the_fermi_level_per_eV_per_atom": 0.36, "mean_states_per_eV_per_atom_in_ranges_from_the_fermi_level": {"−1.5 to 0 eV": 0.45, "−0.3 to 0 eV": 0.36, "0 to 0.3 eV": 0.34, "0 to 1.5 eV": 0.31}, "shares_at_the_fermi_level_percent": {"Ge 4p": 49, "Ca 3d": 18, "Cu 3d": 15, "Ge 4s": 3, "Ag 4d": 2, "the rest": 14}, "states_at_the_fermi_level_per_eV_per_atom_of_its_element": {"Ca 3d": 0.32, "Cu 3d": 0.13, "Ag 4d": 0.069, "Ge 4s": 0.036, "Ge 4p": 0.59}}, "structure": {"cell": {"a": 4.169, "c": 10.124}, "sites": [["Ca", "2g", 0, 0.5, 0.2415], ["Cu", "1a", 0, 0, 0], ["Cu", "1b", 0.5, 0.5, 0], ["Cu", "2g", 0, 0.5, 0.639], ["Ag", "1c", 0.5, 0.5, 0.5], ["Ge", "1d", 0, 0, 0.5], ["Ge", "2g", 0, 0.5, 0.8718]], "relaxed_in": "r²SCAN", "starting_structure": "a calculated one from the Alexandria database"}, "ground_state": {"method": "r²SCAN", "program": "our DFT code", "energy_above_hull_meV_per_atom": 52, "magnetic_order": "none"}, "notes_on_the_results": {"notes": ["Within 1.5 eV of the Fermi level the density of states, per eV and atom and averaged over about 0.1 eV, is highest (0.60) at the lower end of that range. Within 1.5 eV of the Fermi level it is lowest (0.26) at +1.00 eV."]}, "run_times": {"this_property": ["Our DFT code, r²SCAN single point with density of states, 2 runs (10 atoms, 324 k-points, 1,792-point k-mesh for the density of states): 33 to 49 s each on 16 vCPUs (AMD EPYC).", "Of these, the runs added for the analysis of the shells (methods run: r²SCAN) used 13 vCPU-minutes.", "Of these, the runs added for the analysis of the Fermi level (methods run: r²SCAN) used 8.8 vCPU-minutes.", "A calculation may also rest on runs that weren't added for it."]}}